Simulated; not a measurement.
{"formula": "Ti8N5", "space_group": "P-4m2", "property": "electric field gradients and quadrupole couplings", "method": {"name": "r²SCAN", "program": "dft", "known_error": "In our tests on 74 crystals, 83 quadrupole couplings of various elements lay typically 10% from the measured ones, and within 25% four times in five, though small ones can be far off."}, "notes": ["The gradients are for atoms at rest. Vzz is the tensor's principal value of largest size. A coupling is the size of eQVzz/h, for the isotope's tabulated quadrupole moment Q (Stone, IAEA, INDC(NDS)-0833, 2021). A site's number counts its element's sites in the structure's order."], "caution": "Some of these results are doubtful; see the notes after them.", "values": {"sites": {"Ti1": {"Vzz_1e21_V_per_m2": 4.6, "asymmetry": 0.86, "isotope": "49Ti", "quadrupole_coupling_size_MHz": 27.4, "highest_NQR_line_MHz": 5.41}, "Ti2": {"Vzz_1e21_V_per_m2": 4.79, "asymmetry": 0.58, "isotope": "49Ti", "quadrupole_coupling_size_MHz": 28.6, "highest_NQR_line_MHz": 5.91}, "Ti3": {"Vzz_1e21_V_per_m2": 0.34, "asymmetry": 0.81, "isotope": "49Ti", "quadrupole_coupling_size_MHz": 2.03, "highest_NQR_line_MHz": 0.405}, "Ti4": {"Vzz_1e21_V_per_m2": 4.86, "asymmetry": 0.77, "isotope": "49Ti", "quadrupole_coupling_size_MHz": 29.1, "highest_NQR_line_MHz": 5.84}, "N1": {"Vzz_1e21_V_per_m2": -0.26, "asymmetry": 0.0, "Vzz_axis": "along c (towards a neighbouring Ti)", "isotope": "14N", "quadrupole_coupling_size_MHz": 0.129, "highest_NQR_line_MHz": 0.097}, "N2": {"Vzz_1e21_V_per_m2": 1.25, "asymmetry": 0.0, "Vzz_axis": "along c (towards a neighbouring Ti)", "isotope": "14N", "quadrupole_coupling_size_MHz": 0.616, "highest_NQR_line_MHz": 0.462}, "N3": {"Vzz_1e21_V_per_m2": 0.44, "asymmetry": 0.0, "Vzz_axis": "along c (towards a neighbouring Ti)", "isotope": "14N", "quadrupole_coupling_size_MHz": 0.215, "highest_NQR_line_MHz": 0.162}, "N4": {"Vzz_1e21_V_per_m2": 0.31, "asymmetry": 0.76, "Vzz_axis": "at right angles to c (towards a neighbouring Ti)", "isotope": "14N", "quadrupole_coupling_size_MHz": 0.152, "highest_NQR_line_MHz": 0.143}}}, "structure": {"cell": {"a": 4.181, "c": 8.579}, "sites": [["Ti", "2e", 0, 0, 0.2409], ["Ti", "2f", 0.5, 0.5, 0.256], ["Ti", "2g", 0, 0.5, 0.0156], ["Ti", "2g", 0, 0.5, 0.4854], ["N", "1a", 0, 0, 0], ["N", "1b", 0.5, 0.5, 0], ["N", "1c", 0.5, 0.5, 0.5], ["N", "2g", 0, 0.5, 0.2488]], "relaxed_in": "r²SCAN", "starting_structure": "a calculated one from the Materials Project"}, "ground_state": {"method": "r²SCAN", "program": "dft", "energy_above_hull_meV_per_atom": 44, "magnetic_order": "none"}, "notes_on_the_results": {"notes": ["By Löwdin's projections, N2's p orbital along the axis of Vzz holds 1.42 electrons, and the two across it 1.44 each on average; N3's p orbital along the axis of Vzz holds 1.42 electrons, and the two across it 1.44 each on average; N4's p orbital along the axis of Vzz holds 1.42 electrons, and the two across it 1.42 each on average. These counts move charge from anions to cations, so they compare only between sites with like neighbours, and to about 0.03 electron. In our tests an imbalance of under 0.2 electron followed the gradient poorly.", "At Ti1, Ti2, Ti3 and Ti4, a coarser mesh of k-points may change the gradient by up to a quarter, or by 0.04 × 10²¹ V/m² where it is small.", "Where the asymmetry is near 1, Vzz's sign and axis say little."]}, "run_times": {"this_property": ["r²SCAN single point with electric field gradients (13 atoms, 1,210 k-points): 11 s on 16 vCPUs (AMD EPYC).", "r²SCAN single point with electric field gradients (13 atoms, 576 k-points): 12 s on 4 vCPUs (AMD EPYC).", "r²SCAN single point (13 atoms, 576 k-points): 27 s on 4 vCPUs (AMD EPYC).", "Together these used 5.5 vCPU-minutes."]}}